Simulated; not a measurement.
{"formula": "Ba2Zn7F18", "space_group": "P-1", "property": "band gap under pressure", "method": {"name": "r²SCAN, from cells of slightly less and more volume with the shape and atoms relaxed, at 0 K", "program": "dft", "known_error": "In our tests of r²SCAN on nine mostly stiff crystals without moments, the gap's dE/d ln V was on average 1.0 eV from the measured one and its dE/dP 7 meV per GPa, though a soft crystal's error per GPa can be many times that."}, "notes": ["The remaining notes are on the crystal's structure and ground state.", "The gap of a halide in r²SCAN is typically 25 to 35% too narrow, by our tests."], "values": {"gap_slope_with_pressure_meV_per_GPa": 36.4, "gap_slope_with_log_volume_eV": -2.86, "least_direct_gap_slope_with_log_volume_eV": -2.68, "hydrostatic_bulk_modulus_GPa": 78.6}, "structure": {"cell": {"a": 7.015, "b": 7.298, "c": 7.484, "alpha": 94.25, "beta": 92.98, "gamma": 116.28}, "sites": [["Ba", "2i", 0.3152, 0.689, 0.1316], ["Zn", "1a", 0, 0, 0], ["Zn", "2i", 0.1792, 0.3804, 0.6941], ["Zn", "2i", 0.1913, 0.8717, 0.6794], ["Zn", "2i", 0.391, 0.2693, 0.3773], ["F", "2i", 0.0803, 0.283, 0.9299], ["F", "2i", 0.0925, 0.126, 0.263], ["F", "2i", 0.101, 0.6048, 0.7832], ["F", "2i", 0.1107, 0.7736, 0.4244], ["F", "2i", 0.2835, 0.0093, 0.9442], ["F", "2i", 0.2994, 0.1769, 0.6227], ["F", "2i", 0.3194, 0.5119, 0.4726], ["F", "2i", 0.4797, 0.561, 0.8233], ["F", "2i", 0.4982, 0.9264, 0.6838]], "relaxed_in": "r²SCAN", "starting_structure": "a measured one from the Crystallography Open Database"}, "ground_state": {"method": "r²SCAN", "program": "dft", "energy_above_hull_meV_per_atom": 0, "band_gap_eV": 4.98, "magnetic_order": "none"}, "notes_on_the_results": {"notes": ["With 2% less and more volume (steps of 0.02 in ln V), and the shape and atoms relaxed, the pressure changes by +1.65 and −1.49 GPa, which is a bulk modulus of 78.6 GPa. Each 1% of volume changes a by 0.29%, b by 0.29% and c by 0.42%, and the angles too.", "The r²SCAN gap changes by +58 meV when squeezed and by −56 meV when stretched, so dE/d ln V is −2.86 eV and dE/dP is 36.4 meV per GPa.", "The least direct gap changes by +55 meV when squeezed and by −53 meV when stretched, so its dE/d ln V is −2.68 eV and its dE/dP is 34.1 meV per GPa."]}, "run_times": {"this_property": ["r²SCAN relaxation in a fixed cell, 9 runs (27 atoms, 120 k-points): from 31 s (3 steps) to 43 s (4 steps) on 16 vCPUs (AMD EPYC), summing to 5.7 min.", "r²SCAN single point with band energies, 3 runs (27 atoms, 36 k-points): from 13 s (bands at 38 k-points) to 26 s (bands at 78 k-points) on 16 vCPUs (AMD EPYC), summing to 63 s.", "Together these used 1.8 vCPU-hours."]}}